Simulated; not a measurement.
{"formula": "YPd6O8", "space_group": "Fm-3m", "property": "magnetic moments under pressure", "method": {"name": "r²SCAN, from cells of slightly less and more volume with the shape and atoms relaxed, at 0 K", "program": "dft", "known_error": "In our tests of r²SCAN on three strongly magnetic metals, the net moment's fall with pressure was within 12% of the measured one in two of them, but three times too small in YFe₂, and in 29 crystals whose d ln m/d ln V was 1 or more, another meta-GGA found no magnetic order in half, and typically differed by a factor of two in the rest."}, "notes": ["The remaining notes are on the crystal's structure and ground state.", "Without a U, r²SCAN can turn an insulating oxide or halide with moments into a metal.", "r²SCAN can give a metal moments that are too large, or that the real one lacks, and can choose the wrong order."], "caution": "Some of these results are doubtful; see the notes after them.", "values": {"log_moment_slope_with_log_volume": null, "hydrostatic_bulk_modulus_GPa": 157}, "structure": {"cell": {"a": 9.589}, "sites": [["Y", "4a", 0, 0, 0], ["Pd", "24d", 0, 0.25, 0.25], ["O", "32f", 0.1411, 0.1411, 0.1411]], "relaxed_in": "r²SCAN", "starting_structure": "a guess, made by putting other elements into another crystal's structure, and relaxing or resizing it with learned potentials"}, "ground_state": {"method": "r²SCAN", "program": "dft", "energy_above_hull_meV_per_atom": 12, "magnetic_order": "ferromagnetic", "kind_of_order_is_decided_in_this_method": false}, "notes_on_the_results": {"notes": ["With 2% less and more volume (steps of 0.02 in ln V), and the shape and atoms relaxed, in the same magnetic order, the pressure changes by +3.29 and −2.99 GPa, which is a bulk modulus of 157 GPa.", "The integral of the spin density's size, which is 0.05 μB per atom, changes by −2.03% when squeezed and by +0.73% when stretched. Those make no single slope, as where the spin state changes. The squeezed side alone gives a d ln m/d ln V of 1.01 and the stretched side 0.37, and neither counts as a result.", "The remaining notes are on the crystal's structure and ground state.", "The magnetic order is undecided, since the lowest states are too close to rank with confidence.", "The ground state's Fermi level lies about 0.2 eV below a gap of about 1.3 eV, with 1 hole between them for every 15 atoms."]}, "run_times": {"this_property": ["r²SCAN relaxation in a fixed cell, 3 runs (15 atoms, 432 k-points, spin-polarised): from 11 s (1 step) to 14 s (2 steps) on 16 vCPUs (AMD EPYC), summing to 39 s."]}}